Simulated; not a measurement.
{"formula": "Ca2CoSn2", "space_group": "C2/m", "property": "relaxed structure and formation energy", "method": {"name": "r²SCAN", "program": "dft", "known_error": "On magnetic metals in our tests, it missed measured formation enthalpies by 0.08 eV per atom and volumes by 2% on average. Its competing phases and elements may have used any of our builds. Put on one zero, their energies agreed within 0.13 meV per atom in nine of ten, but about one magnetic run in fifty ended in another state."}, "notes": ["A learned potential took the relaxation's first steps, and DFT finished it. No distortion of lower symmetry was looked for, except any that an order of spins or orbitals brings, so the crystal may be unstable against one.", "The values with spin–orbit coupling rest on a further run, with no atom moved and the spins started along c. All the others leave it out.", "The hull is built from a list of measured and predicted phases of these elements, in the same method. Most of those were relaxed by a learned potential and then loosely by DFT, which in a few left the potential's cell as it was.", "In our tests the cohesive energies of 22 transition metals missed by 0.4 eV per atom on average, and a compound carries its elements' errors in proportion.", "The states at the Fermi level are averaged over about 0.1 eV.", "A label such as Ca1 counts that element's sites, in the structure's order.", "The formation energy is relative to fcc Ca, ferromagnetic fcc Co (lower in r²SCAN than its usual form) and grey Sn.", "Our list of phases has no other structure of this formula, so none was compared.", "r²SCAN puts the magnetic metals Cr, Fe and Co too low in energy beside many of their compounds, so one that has been made can seem unstable, most of all where that element is among its competing phases. In our tests, the formation energies of CoSb, Co₂P, Zr₂Co, HfCo₂, FeGe, FeSi and Cr₃Si lay about 0.1 to 0.2 eV per atom above measured ones, but those of Pt's alloys with Cr or Fe (CrPt₃, FePt, FePt₃ and Fe₃Pt) lay about as far below. r²SCAN puts grey tin, the reference for Sn, about 0.1 eV per atom too far below white tin, the metal (against the real difference in Mehl et al., arXiv:2010.07168). So a metal's formation energy can be about 0.1 eV too high for each Sn atom, as our fit to measured intermetallics also finds, with a wide scatter. That changes its energy above the hull only where elemental Sn is a competing phase.", "A non-collinear magnetic order, of which none was calculated, may be lower.", "r²SCAN can give a metal moments that are too large, or that the real one lacks, and can choose the wrong order."], "caution": "Some of these results are doubtful; see the notes after them.", "values": {"formation_energy_eV_per_atom": -0.471, "energy_above_hull_meV_per_atom": 129, "cohesive_energy_eV_per_atom": 3.55, "band_gap_eV": 0.0, "states_at_fermi_level_per_eV_per_atom": 0.45, "unenhanced_sommerfeld_coefficient_mJ_per_K2_per_mol_of_atoms": 1.07, "density_g_per_cm3": 4.92, "volume_Å3_per_atom": 25.41, "magnetic_order": "antiferromagnetic", "kind_of_order_is_decided_in_this_method": true, "net_moment_μB_per_formula_unit": 0.0, "formation_energy_with_spin_orbit_eV_per_atom": -0.472, "band_gap_with_spin_orbit_eV": 0.0, "states_at_fermi_level_with_spin_orbit_per_eV_per_atom": 0.45, "dimensions_of_bonding": 3, "is_polar": false, "nearest_neighbours_Å": {"Co–Sn": 2.62, "Ca–Sn": 3.19}, "neighbours": {"Ca1": "7 Sn at 3.19 to 3.45 Å, 4 Co (2 at 3.21, 1 at 3.25 and 1 at 3.46 Å) and 4 Ca (1 at 3.77, 1 at 3.94 and 2 at 4.04 Å)", "Ca2": "6 Sn (1 at 3.19, 4 at 3.30 and 1 at 3.32 Å), 2 Co at 3.59 Å and 6 Ca at 3.67 to 4.04 Å", "Co": "4 Sn (2 at 2.62, 1 at 2.67 and 1 at 2.68 Å), 6 Ca at 3.21 to 3.59 Å and 2 Co at 3.55 Å", "Sn1": "3 Co (2 at 2.62 and 1 at 2.67 Å), 1 Sn at 3.08 Å and 6 Ca at 3.19 to 3.45 Å", "Sn2": "1 Co at 2.68 Å, 1 Sn at 2.98 Å and 7 Ca (2 at 3.19, 4 at 3.30 and 1 at 3.32 Å)"}, "lowest_mixture_of_other_formulas": [{"formula": "CaSn", "space_group": "Cmcm", "share_of_atoms": 0.8, "formation_energy_eV_per_atom": -0.75, "structure_is_from": "the Materials Project"}, {"formula": "Co", "share_of_atoms": 0.2}], "energy_above_that_mixture_meV_per_atom": 129}, "structure": {"cell": {"a": 11.312, "b": 4.62, "c": 11.107, "beta": 118.91}, "sites": [["Ca", "4i", -0.0094, 0, 0.1647], ["Ca", "4i", 0.1846, 0, 0.6036], ["Co", "4i", 0.2802, 0, 0.1333], ["Sn", "4i", 0.345, 0, 0.9319], ["Sn", "4i", 0.4885, 0, 0.6279]], "relaxed_in": "r²SCAN", "before_relaxation": {"source": "a calculated one from the Alexandria database", "space_group": "C2/m", "cell": {"a": 11.301, "b": 4.58, "c": 11.037, "beta": 119.22}, "sites": [["Ca", "4i", 0.0017, 0, 0.1659], ["Ca", "4i", 0.1862, 0, 0.6052], ["Co", "4i", 0.2773, 0, 0.1312], ["Sn", "4i", 0.3373, 0, 0.9333], ["Sn", "4i", 0.495, 0, 0.6339]]}}, "notes_on_the_results": {"notes": ["In its magnetic order, a distortion strains the crystal by up to 0.3% and shifts atoms by up to 0.02 Å, which is averaged out in the structure that is given."]}, "run_times": {"relaxation_and_ground_state": ["The learned potential PET-OMat, first guess at the structure, which DFT may not use (10 atoms): 12 s on 4 vCPUs (AMD EPYC).", "r²SCAN single point, 2 runs (10 atoms): 20 s (40 k-points, spin-polarised) and 30 s (128 k-points, light settings) on 4 vCPUs (Intel Xeon).", "r²SCAN single point, 21 runs (spin-polarised): from 12 s (10 atoms, 128 k-points, light settings) to 5.0 min (20 atoms, 256 k-points) on 16 vCPUs, summing to 21 min.", "r²SCAN relaxation, 3 runs (spin-polarised): from 78 s (10 atoms, 192 k-points, 6 steps) to 2.7 min (20 atoms, 84 k-points, 5 steps) on 16 vCPUs (Intel Xeon), summing to 5.8 min.", "r²SCAN single point with band energies (20 atoms, 256 k-points, bands at 250 k-points, spin-polarised): 5.8 min on 16 vCPUs (Intel Xeon).", "r²SCAN single point with density of states (20 atoms, 48 k-points, 384-point k-mesh for the density of states, spin-polarised): 1.8 min on 16 vCPUs (Intel Xeon).", "r²SCAN+SOC single point with density of states (20 atoms, 48 k-points, 384-point k-mesh for the density of states): 8.1 min on 16 vCPUs (Intel Xeon).", "Together these used 11 vCPU-hours."]}}